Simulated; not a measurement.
{"formula": "YCrSb3", "space_group": "Pbcm", "property": "magnetic ground state among collinear orders", "method": {"name": "r²SCAN", "program": "dft", "known_error": "On metals of V to Ni other than oxides and halides in our tests, it told rightly whether a magnet has a net moment or is an antiferromagnet in 82 of 96, made strong magnets' net moments 14% too large on average, and gave moments to 13 of 22 that have no magnetic order. Its competing phases and elements may have used any of our builds. Put on one zero, their energies agreed within 0.13 meV per atom in nine of ten, but about one magnetic run in fifty ended in another state."}, "notes": ["The moments are spins alone, and a site's is that within a sphere whose radius is about 0.4 of its atom's shortest bond.", "A label such as Sb2 counts that element's sites, in the structure's order.", "The values with spin–orbit coupling rest on a further run, with no atom moved and the spins started along c. All the others leave it out.", "r²SCAN puts the magnetic metals Cr, Fe and Co too low in energy beside many of their compounds, so one that has been made can seem unstable, most of all where that element is among its competing phases.", "Plain r²SCAN's moments in the antiferromagnetic metals that we tested were about right where the measured ones are large, but 1 to 2 μB too high where those are about 2 μB or less. Plain r²SCAN also gives moments, small or large, to many metals that have no magnetic order."], "caution": "Some of these results are doubtful; see the notes after them.", "values": {"magnetic_order": "antiferromagnetic", "kind_of_order_is_decided_in_this_method": true, "net_moment_μB_per_formula_unit": 0.0, "site_moments_μB": {"Cr": [3.15, -3.15], "Sb2": [0.11, -0.11, 0.0], "Sb3": [0.18, -0.18, 0.0]}, "with_spin_orbit": {"sizes_of_spin_moments_μB": {"Cr": 3.15, "Sb": {"from": 0.0, "to": 0.18}}}, "without_it_on_the_same_k_points": {"sizes_of_spin_moments_μB": {"Cr": 3.15, "Sb": {"from": 0.0, "to": 0.18}}}, "list_of_orders": [{"order": "the ground state's order (spins opposed in half of the Cr–Cr pairs at 3.07 Å, none at 3.95 Å and all at 10.85 Å)", "energy_meV_per_magnetic_atom": -17.6}, {"order": "spins opposed in half of the Cr–Cr pairs at 3.07 Å, none at 3.95 Å and none at 10.85 Å", "energy_meV_per_magnetic_atom": -17.6}, {"order": "spins opposed in none of the Cr–Cr pairs at 3.07 Å, none at 3.95 Å and all at 10.85 Å", "energy_meV_per_magnetic_atom": -4.9}, {"order": "parallel spins", "energy_meV_per_magnetic_atom": 0}, {"order": "spins opposed in all of the Cr–Cr pairs at 3.07 Å, none at 3.95 Å and none at 10.85 Å", "energy_meV_per_magnetic_atom": 47}]}, "structure": {"cell": {"a": 12.897, "b": 6.222, "c": 6.071}, "sites": [["Y", "4d", 0.1873, 0.0081, 0.25], ["Cr", "4c", 0.596, 0.25, 0], ["Sb", "4c", 0.9974, 0.25, 0], ["Sb", "4d", 0.27, 0.4976, 0.25], ["Sb", "4d", 0.4328, 0.11, 0.25]], "relaxed_in": "r²SCAN", "starting_structure": "a guess, made by putting other elements into another crystal's structure, and relaxing or resizing it with learned potentials"}, "ground_state": {"method": "r²SCAN", "program": "dft", "energy_above_hull_meV_per_atom": 72}, "notes_on_the_results": {"notes": ["By their coarse meshes of k-points, the list's energies can be several meV off.", "Spins are opposed in half of the Cr–Cr pairs at 3.04 Å and in none at 3.98 Å.", "This is the lowest state found from 16 collinear starts. The list's distances and energies, per Cr, are from rougher runs with fewer k-points, on the structure relaxed from parallel spins. With the two compared states relaxed and with the full k-points, this state lies 33 meV per Cr below parallel spins. The list leaves out further states, from +42 up.", "In its magnetic order, a distortion shifts atoms by up to 0.08 Å, which is averaged out in the structure that is given."]}}